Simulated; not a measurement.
{"formula": "NdDyS3", "space_group": "Pnma", "property": "band gap", "method": {"name": "HSE06, without phonons or spin–orbit coupling", "program": "our DFT code", "known_error": "In our tests on six semiconductors with 4f electrons in the core, HSE06's gap was narrower than the measured one, mostly an edge of absorption, by 0.35 eV on average and by up to 0.6."}, "notes": ["Real 4f levels can lie within the gap, and absorb light below it.", "The remaining notes are on the crystal's structure and ground state.", "Nd and Dy are calculated as trivalent, with their 4f electrons held in the core, so those moments and levels are left out. Their PAW files are pslibrary's, regenerated with an added f projector that was set by agreement with VASP."], "values": {"band_gap_eV": 1.5, "gap_type": "direct", "valence_top_at": "Γ", "conduction_bottom_at": "Γ", "least_direct_gap_eV": 1.5}, "structure": {"cell": {"a": 7.4, "b": 3.987, "c": 15.384}, "sites": [["Nd", "4c", 0.1432, 0.25, 0.2012], ["Dy", "4c", 0.2688, 0.25, 0.9567], ["S", "4c", 0.0118, 0.25, 0.395], ["S", "4c", 0.1496, 0.25, 0.7845], ["S", "4c", 0.3744, 0.25, 0.5622]], "relaxed_in": "r²SCAN", "starting_structure": "a calculated one from the Alexandria database"}, "ground_state": {"method": "r²SCAN", "program": "our DFT code", "energy_above_hull_meV_per_atom": 0, "band_gap_eV": 1.05, "magnetic_order_without_4f_moments": "none"}, "run_times": {"this_property": ["Our DFT code, HSE06 single point with band energies (20 atoms, 32 k-points, bands at 3 k-points): 3.0 min on 32 vCPUs (Intel Xeon)."]}}